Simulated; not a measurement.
{"formula": "CoPd", "space_group": "Cmmm", "property": "relaxed structure and formation energy", "method": {"name": "r²SCAN", "program": "dft", "known_error": "On magnetic metals in our tests, it missed measured formation enthalpies by 0.08 eV per atom and volumes by 2% on average. Its competing phases and elements may have used one too. Put on one zero, their energies agreed within 0.13 meV per atom in nine of ten, but about one magnetic run in fifty ended in another state."}, "notes": ["A learned potential took the relaxation's first steps, and DFT finished it. No distortion of lower symmetry was looked for, except any that an order of spins or orbitals brings, so the crystal may be unstable against one.", "The hull is built from a list of measured and predicted phases of these elements, in the same method. Most of those were relaxed by a learned potential and then loosely by DFT, which in a few left the potential's cell as it was.", "In our tests the cohesive energies of 22 transition metals missed by 0.4 eV per atom on average, and a compound carries its elements' errors in proportion.", "The states at the Fermi level are averaged over about 0.1 eV.", "The formation energy is relative to ferromagnetic fcc Co (lower in r²SCAN than its usual form) and fcc Pd (ferromagnetic in r²SCAN, unlike the real metal; the moments lower it by about 10 meV per atom).", "r²SCAN puts the magnetic metals Cr, Fe and Co too low in energy beside many of their compounds, so one that has been made can seem unstable, most of all where that element is among its competing phases. In our tests, the formation energies of CoSb, Co₂P, Zr₂Co, HfCo₂, FeGe, FeSi and Cr₃Si lay about 0.1 to 0.2 eV per atom above measured ones, but those of Pt's alloys with Cr or Fe (CrPt₃, FePt, FePt₃ and Fe₃Pt) lay about as far below.", "r²SCAN can give a metal moments that are too large, or that the real one lacks, and can choose the wrong order."], "structure": {"cell": {"a": 5.716, "b": 6.863, "c": 2.693}, "sites": [["Co", "4g", 0.1984, 0, 0], ["Pd", "4j", 0, 0.2922, 0.5]], "relaxed_in": "r²SCAN", "before_relaxation": {"source": "a calculated one from the Alexandria database", "space_group": "Cmmm", "cell": {"a": 5.467, "b": 7.319, "c": 2.679}, "sites": [["Co", "4g", 0.2169, 0, 0], ["Pd", "4j", 0, 0.2713, 0.5]]}}, "values": {"formation_energy_eV_per_atom": 0.057, "energy_above_hull_meV_per_atom": 75, "cohesive_energy_eV_per_atom": 4.36, "band_gap_eV": 0.0, "states_at_fermi_level_per_eV_per_atom": 0.93, "unenhanced_sommerfeld_coefficient_mJ_per_K2_per_mol_of_atoms": 2.19, "density_g_per_cm3": 10.4, "volume_Å3_per_atom": 13.2, "magnetic_order": "ferromagnetic", "kind_of_order_is_decided_in_this_method": true, "net_moment_μB_per_formula_unit": 2.42, "dimensions_of_bonding": 3, "is_polar": false, "nearest_neighbours_Å": {"Co–Co": 2.27, "Co–Pd": 2.61}, "neighbours": {"Co": "3 Co (1 at 2.27 and 2 at 2.69 Å) and 8 Pd (4 at 2.61 and 4 at 2.67 Å)", "Pd": "8 Co (4 at 2.61 and 4 at 2.67 Å) and 5 Pd (2 at 2.69, 1 at 2.85 and 2 at 2.92 Å)"}, "lowest_mixture_of_other_formulas": [{"formula": "CoPd2", "space_group": "I4/mmm", "share_of_atoms": 0.75, "formation_energy_eV_per_atom": -0.025, "structure_is_from": "Alexandria"}, {"formula": "Co", "share_of_atoms": 0.25}], "energy_above_that_mixture_meV_per_atom": 75}, "measured": ["Measured on Pd0.5Co0.5 (alloy): band gap 0 eV (metallic, no gap).", "Measured on CoPd (alloy, Fm-3m): saturation moment per atom 1.165 μB (magnetic induction).", "Measured on PdCo (Fm-3m): saturation moment per atom 1.16 μB (extrapolated to 0 K and infinite field, magnetic induction).", "Measured on CoPd (phase not stated): saturation moment per atom 1.16 μB."], "notes_on_the_results": {"notes": ["Another structure of this formula, one built by analogy with a form of CoPt, in space group P4/mmm, lies 3 meV per atom above the crystal, which counts as a tie, and has nearly the same volume."]}, "run_times": {"relaxation_and_ground_state": ["The learned potential PET-OMat, first guess at the structure, which DFT may not use (4 atoms): 7 s on 4 vCPUs (Intel Xeon).", "r²SCAN single point, 12 runs: from 7 s (4 atoms, 864 k-points, light settings) to 43 s (8 atoms, 432 k-points, spin-polarised, light settings) on 4 vCPUs, summing to 4.3 min.", "r²SCAN single point, 7 runs (spin-polarised): from 10 s (8 atoms, 432 k-points, light settings) to 35 s (16 atoms, 486 k-points) on 16 vCPUs (AMD EPYC), summing to 2.2 min.", "r²SCAN relaxation, 7 runs (spin-polarised): from 8 s (4 atoms, 686 k-points, 7 steps) to 28 s (4 atoms, 4,032 k-points, 7 steps) on 16 vCPUs (AMD EPYC), summing to 1.9 min.", "r²SCAN single point (4 atoms, 864 k-points, spin-polarised, light settings): 38 s on 4 vCPUs (AMD EPYC).", "r²SCAN single point with band energies (4 atoms, 4,032 k-points, bands at 611 k-points, spin-polarised): 23 s on 16 vCPUs (AMD EPYC).", "Together these used 92 vCPU-minutes."]}}